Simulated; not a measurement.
{"formula": "Hf2ON2", "space_group": "I4/mmm", "property": "point defect", "of": {"defect": "interstitial O"}, "method": {"name": "HSE06 supercell at one k-point, with the atoms held where r²SCAN left them after a search in PBEsol, and corrected for its size", "program": "VASP 6.6.1, with our DFT code for the band gap and the permittivities, and pydefect 0.10.1 for the correction", "known_error": "This sort of defect wasn't checked systematically, but donors' levels deeper than 0.1 eV were 0.3 eV from measured ones on average, and anion vacancies' 0.5 eV."}, "notes": ["Charges from 0 to −2 were calculated, in a supercell of 60 atoms whose images lie 10.9 Å apart. There, at one mean-value k-point, away from Γ, VASP relaxed seven defect structures with PBEsol, and then, with r²SCAN, the best at each charge that the defect held. A relaxation stops, often at its first step in the second functional, once it is predicted to gain under 4 meV more in the first or 8 meV in the second, and that gain is counted. One that runs out of steps may have up to 50 meV left. The size correction (after Kumagai and Oba) uses a static permittivity of 6.4 to 15.0 by axis.", "VASP then ran HSE06 on three of the defect's structures and on the perfect cell, with the atoms held. Those are the states that were stable in r²SCAN or might become so, and the hybrid hasn't tested any other charge. The valence-band top is the perfect cell's highest level, moved by r²SCAN's step from its k-point to the true top, and the gap of 3.0 eV is HSE06's by our DFT code. These values leave out spin–orbit coupling, which hardly changes the ground state's gap.", "Only its likeliest places were calculated, so a lower one may have been missed. Only the nearest neighbours are listed, so longer bonds may be left out.", "The remaining notes are on the crystal's structure and ground state.", "The gap in r²SCAN is typically 20 to 30% too narrow, by our tests."], "caution": "Some of these results are doubtful; see the notes after them.", "structure": {"cell": {"a": 3.991, "c": 10.852}, "sites": [["Hf", "4e", 0, 0, 0.179], ["O", "2a", 0, 0, 0], ["N", "4d", 0, 0.5, 0.25]], "relaxed_in": "r²SCAN", "starting_structure": "a calculated one from the Open Quantum Materials Database"}, "values": {"host_band_gap_eV": 3.02, "stable_charges": [0, -2], "further_charges_may_be_stable": true, "transition_levels": [{"charges": "0/-2", "above_valence_band_eV": 1.91, "below_conduction_band_eV": 1.11}]}, "ground_state": {"method": "r²SCAN", "program": "our DFT code", "energy_above_hull_meV_per_atom": 46, "magnetic_order": "none"}, "notes_on_the_results": {"notes": ["As the Fermi level rises through the gap, the defect's charge goes from 0 to −2. (0/−2) lies 1.91 eV above the valence-band top and 1.11 eV below the conduction-band bottom. It takes more than one electron at once (negative U), and there the charge −1 lies 0.21 eV higher. No positive state was found to be stable in the gap.", "Counting from the valence-band top, the study from r²SCAN's energies, in the same gap, has (0/−2) at 1.68 eV.", "At a charge of −2, it has 2 Hf at 2.04 Å. At a charge of 0, it has 1 N at 1.51 Å.", "No run was made at a positive charge, since the search stops where PBEsol shows no level of the defect's own for more holes, so such a state isn't ruled out.", "HSE06 often makes so wide a gap too narrow, by a few tenths of an eV or, in the widest, by over 2 eV, so levels may lie further from one edge or both than is given, and one just inside the true gap may be missed.", "The remaining notes are on the crystal's structure and ground state.", "The crystal's relaxation began in space group C2/m with 5 atoms in the primitive cell, and ended within 0.03 Å of the higher symmetry of space group I4/mmm.", "The crystal lies 46 meV per atom above another structure of this formula, one from the Materials Project in space group P1."]}, "run_times": {"this_property": ["Our DFT code, r²SCAN single point, 2 runs (5 atoms): 4 s (128 k-points) and 6 s (512 k-points) on 4 vCPUs (AMD EPYC).", "Our DFT code, HSE06 single point with band energies (5 atoms, 128 k-points, bands at 5 k-points): 42 s on 16 vCPUs (AMD EPYC).", "Our DFT code, r²SCAN single point with band energies (5 atoms, 243 k-points, bands at 4 k-points): 5 s on 4 vCPUs (AMD EPYC).", "Our DFT code, r²SCAN DFPT Γ-point phonons, permittivity and Born charges with their ground state (5 atoms, 192 k-points, 768-point k-mesh for the field's response in a reduced basis, 2,160-point k-mesh for the sum of the electric susceptibility): 2.3 min on 16 vCPUs (AMD EPYC).", "pydefect, finite-size charge corrections, 7 runs: 2 to 3 s each on 4 vCPUs, summing to 15 s.", "Its runs, timed or not, include those on the perfect crystal, and the semilocal search for the defect's structures."]}}